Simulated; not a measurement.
{"formula": "NaAu2Ga4", "space_group": "Pnma", "property": "optical response and colour of a metal", "method": {"name": "r²SCAN", "program": "dft", "known_error": "In our tests on 21 metals, its reflectance near 633 nm missed the measured one by 4 percentage points in the median, but by 19 to 28 in copper, TiN and AuAl₂, and in an earlier test by 38 in VN."}, "notes": ["The spectrum is that of independent particles, without local fields or spin–orbit coupling. The free electrons' damping isn't calculated, but taken as 0.1 eV. The transitions between bands are smeared by 0.1 eV, and their lifetimes, which would smooth peaks and dips, are left out.", "A reflectance is a flat surface's at normal incidence, and the colour is that of its mirror reflection in daylight. They and ε are means over polarisations. The film is free-standing and has that mean ε, and the sunlight is AM1.5G. The sphere is far smaller than the wavelength, and a value for a range is a mean over photon energy.", "r²SCAN puts the filled d bands of Au too high, so any transitions from them begin too low, in a true metal by some tenths of an eV.", "The lowest plasmon is taken as the first energy at which ε₁ rises through zero with an ε₂ under 2, or under 5 if that zero is sharp. The strongest peak of energy loss can lie far higher. Over 8 eV ε₁ often grazes zero, so the plasmon can be many eV wide, and another zero could have counted. Its energy hasn't been tested against measurement."], "structure": {"cell": {"a": 16.685, "b": 4.319, "c": 7.41}, "sites": [["Na", "4c", 0.1245, 0.25, 0.2499], ["Au", "4c", 0.0248, 0.25, 0.7408], ["Au", "4c", 0.2803, 0.25, 1.0079], ["Ga", "4c", 0.1854, 0.25, 0.7021], ["Ga", "4c", 0.3025, 0.25, 0.4326], ["Ga", "4c", 0.437, 0.25, 0.0539], ["Ga", "4c", 0.4523, 0.25, 0.4449]], "relaxed_in": "r²SCAN", "starting_structure": "a measured one from the Crystallography Open Database"}, "values": {"unscreened_plasma_energy_of_free_electrons_eV": 4.22, "least_unscreened_plasma_energy_over_polarisations_eV": 3.4, "polarisation_of_plasmon_and_onset": "along b", "lowest_plasmon_eV": 13.27, "interband_onset_eV": null, "reflectance_percent": {"450 nm": 64, "550 nm": 64, "633 nm": 67, "650 nm": 68}, "permittivity_at_633_nm": {"ε1": -12, "ε2": 22}, "interband_ε2": {"0.5 eV": 106, "0.75 eV": 81, "1 eV": 54, "1.25 eV": 46, "1.5 eV": 31, "2 eV": 21, "3 eV": 13, "5 eV": 4.0}, "plasmonic_quality_−ε1/ε2_at_633_nm": 0.55, "colour_CIELAB": {"L*": 84, "a*": 2, "b*": 1, "C*": 2}, "sunlight_absorbed_by_an_opaque_piece_percent": 30, "daylight_through_a_10_nm_film_percent": 21, "width_of_hyperbolic_range_eV": 0.0, "absorption_of_a_small_sphere_in_water_um2_per_um3": {"400 to 700 nm": 14, "700 to 1350 nm": 3.4}, "mean_interband_ε2_from_800_to_2500_nm": 60}, "ground_state": {"method": "r²SCAN", "program": "dft", "energy_above_hull_meV_per_atom": 0, "magnetic_order": "none"}, "notes_on_the_results": {"notes": ["The free electrons' plasma energy is 4.22 eV (3.8 along a, 5.2 along b and 3.4 along c). The plasmon is given for light polarised along b, where the crystal conducts best. With the transitions between bands, the lowest plasmon lies at 13.27 eV, where that polarisation's ε₁ rises through zero and ε₂, with the free electrons' part, is 0.76.", "For light polarised along b, the ε₂ of the transitions between bands is already over 1 at 0.3 eV, the lowest energy that is looked at, so no onset is given. A clear window, in which it stays under 1 just above the plasmon, is looked for only where the plasmon lies under 5 eV.", "At 633 nm, depending on the polarisation, it reflects 69% along a, 69% along b and 64% along c, a contrast of 5 points.", "The absorption of a small sphere of it in water has no strong, clear peak between 0.5 and 5 eV, but rises to 131 μm² per μm³ by 5 eV. The sphere's plasmon needs ε₁ near −3.5 and a small ε₂."]}, "run_times": {"this_property": ["r²SCAN single point with independent-particle optics (28 atoms, 112 k-points, 56-point k-mesh for the optics, 355 bands, k·p interpolation between the k-points): 1.9 min on 16 vCPUs (AMD EPYC)."]}}